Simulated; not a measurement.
{"formula": "La2IrSi", "space_group": "P2_1/m", "property": "electric field gradients and quadrupole couplings", "method": {"name": "r²SCAN", "program": "dft", "known_error": "These runs use's own PAW data, which differ from the ground state's."}, "notes": ["The gradients are for atoms at rest. Vzz is the tensor's principal value of largest size. A coupling is the size of eQVzz/h, for the isotope's tabulated quadrupole moment Q (Stone, IAEA, INDC(NDS)-0833, 2021). A site's number counts its element's sites in the structure's order.", "Spin–orbit coupling is left out, which can move the gradients at and beside Ir. In our tests it moved some heavy elements' by next to nothing, and Bi's in Bi₂Se₃ by over half."], "caution": "Some of these results are doubtful; see the notes after them.", "values": {"sites": {"La1": {"Vzz_1e21_V_per_m2": -9.59, "asymmetry": 0.06, "isotope": "139La", "quadrupole_coupling_size_MHz": 47.8, "highest_NQR_line_MHz": 10.2}, "La2": {"Vzz_1e21_V_per_m2": -7.29, "asymmetry": 0.81, "isotope": "139La", "quadrupole_coupling_size_MHz": 36.3, "highest_NQR_line_MHz": 7.24}, "Ir": {"Vzz_1e21_V_per_m2": -44.2, "asymmetry": 0.49, "Vzz_axis": "along b", "isotope": "191Ir", "quadrupole_coupling_size_MHz": 871, "highest_NQR_line_MHz": 453}, "Si": {"Vzz_1e21_V_per_m2": -1.35, "asymmetry": 0.67}}}, "structure": {"cell": {"a": 5.577, "b": 4.424, "c": 8.366, "beta": 99.87}, "sites": [["La", "2e", 0.2152, 0.25, 0.433], ["La", "2e", 0.7283, 0.25, 0.9171], ["Ir", "2e", 0.1669, 0.25, 0.7815], ["Si", "2e", 0.6805, 0.25, 0.2735]], "relaxed_in": "r²SCAN", "starting_structure": "a calculated one from the Alexandria database"}, "ground_state": {"method": "r²SCAN", "program": "dft", "energy_above_hull_meV_per_atom": 61, "magnetic_order": "none"}, "notes_on_the_results": {"notes": ["By Löwdin's projections in the DFT code, Ir's d orbitals hold 8.08 electrons, and dxy + dx²−y² − (dxz + dyz)/2 − dz² is +0.09, with z along the axis of Vzz. These counts move charge from anions to cations, so they compare only between sites with like neighbours, and to about 0.03 electron. A positive imbalance makes Vzz more positive, but uneven p orbitals, which aren't counted, often outweigh it.", "The gradient at Ir is less sure than the known error says.", "At La1, La2 and Si, a coarser mesh of k-points may change the gradient by up to a quarter, or by 0.04 × 10²¹ V/m² where it is small.", "Where the asymmetry is near 1, Vzz's sign and axis say little."]}, "run_times": {"this_property": ["r²SCAN single point with electric field gradients (8 atoms, 1,920 k-points): 80 s on 16 vCPUs (Intel Xeon).", "r²SCAN single point with electric field gradients on a coarser k-mesh as a check (8 atoms, 936 k-points): 45 s on 4 vCPUs (Intel Xeon).", "r²SCAN single point (8 atoms, 432 k-points): 14 s on 16 vCPUs (AMD EPYC).", "Together these used 28 vCPU-minutes."]}}